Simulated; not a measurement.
{"formula": "RbK2PuO5", "space_group": "Immm", "property": "relaxed structure and formation energy", "method": {"name": "r²SCAN", "program": "dft", "known_error": "On compounds of Pa to Cm in our tests, with or without rVV10, it missed over 50 measured formation enthalpies by 0.07 to 0.08 eV per atom and 147 volumes by 2.2% on average."}, "notes": ["A learned potential took the relaxation's first steps, and DFT finished it. No distortion of lower symmetry was looked for, except any that an order of spins or orbitals brings, so the crystal may be unstable against one.", "The values with spin–orbit coupling rest on a further run, with no atom moved and the spins started along c. All the others leave it out. With Pa to Cm we haven't tested the coupling's effect on the formation energy against measurement, and it can differ much between functionals and between programs.", "The hull is built from a list of measured and predicted phases of these elements, in the same method. Most of those were relaxed by a learned potential and then loosely by DFT, which in a few left the potential's cell as it was.", "In our tests the cohesive energies of Th to Cm missed by up to 1 eV per atom.", "The density takes Pu's mass number as 244.", "A label such as O1 counts that element's sites, in the structure's order.", "The formation energy is relative to bcc Rb, bcc K, distorted δ-Pu (not its usual form, antiferromagnetic in r²SCAN, unlike the real metal) and O₂ molecules.", "Our list of phases has no other structure of this formula, so none was compared.", "A partly filled 5f shell has several states in r²SCAN, and a calculation can end in one that is up to 0.1 eV per atom above the lowest, with another gap and another ranking of the magnetic orders.", "The moments on plutonium are the spins alone, without the orbital moment, which opposes the spin and is usually as large or larger. The real moments on plutonium, and their order, may be quite different, or they may vanish.", "Plutonium has no stable isotope, so this crystal is radioactive.", "Its gap is called direct or indirect in the zone of the magnetic cell, which is twice as large as the crystal's primitive cell and folds its bands. r²SCAN puts the filled 5f levels of plutonium too high and the empty ones too low, so the real gap may be much wider than r²SCAN's, as it was by 1.5 to 2 eV in our tests of three dioxides.", "With spin–orbit coupling a gap in r²SCAN is usually too narrow, so it needn't be nearer the real one than the gap without.", "r²SCAN can choose the wrong magnetic order, or give one to a crystal that really has none."], "values": {"formation_energy_eV_per_atom": -2.278, "energy_above_hull_meV_per_atom": 0, "cohesive_energy_eV_per_atom": 4.49, "band_gap_eV": 1.97, "gap_is_direct": true, "least_direct_gap_eV": 1.97, "density_g_per_cm3": 4.9, "volume_Å3_per_atom": 18.37, "magnetic_order": "antiferromagnetic", "kind_of_order_is_decided_in_this_method": true, "net_moment_μB_per_formula_unit": 0.0, "formation_energy_with_spin_orbit_eV_per_atom": -2.343, "band_gap_with_spin_orbit_eV": 1.43, "dimensions_of_bonding": 3, "is_polar": false, "nearest_neighbours_Å": {"Pu–O": 1.93, "K–O": 2.67, "Rb–O": 3.13}, "neighbours": {"Rb": "10 O (8 at 3.13 and 2 at 3.14 Å)", "K": "7 O (2 at 2.67, 1 at 2.73 and 4 at 2.88 Å)", "Pu": "6 O (4 at 1.93 and 2 at 2.16 Å) [PuO₆ octahedron, uneven bonds]", "O1": "2 Pu at 2.16 Å (180° apart), 2 K at 2.73 Å and 2 Rb at 3.14 Å", "O2": "1 Pu at 1.93 Å, 3 K (1 at 2.67 and 2 at 2.88 Å) and 2 Rb at 3.13 Å"}, "shortest_distances_of_other_pairs_Å": {"K–Pu": 3.48, "Rb–Pu": 3.81, "K–K": 3.86, "Rb–K": 4.0}, "lowest_mixture_of_other_formulas": [{"formula": "K5PuO6", "space_group": "C2/m", "share_of_atoms": 0.417, "formation_energy_eV_per_atom": -2.114, "structure_is_from": "Alexandria"}, {"formula": "Rb4KPu3O12", "space_group": "Im-3m", "share_of_atoms": 0.417, "formation_energy_eV_per_atom": -2.481, "structure_is_from": "Alexandria"}, {"formula": "Rb2KPuO5", "space_group": "Immm", "share_of_atoms": 0.125, "formation_energy_eV_per_atom": -2.243, "structure_is_from": "Alexandria"}, {"formula": "KO2", "space_group": "P2_1/c", "share_of_atoms": 0.042, "formation_energy_eV_per_atom": -0.941, "structure_is_from": "the Materials Project"}], "energy_above_that_mixture_meV_per_atom": -43}, "structure": {"cell": {"a": 4.316, "b": 6.284, "c": 12.192}, "sites": [["Rb", "2a", 0, 0, 0], ["K", "4j", 0.5, 0, 0.2759], ["Pu", "2c", 0.5, 0.5, 0], ["O", "2d", 0.5, 0, 0.5], ["O", "8l", 0, 0.2148, 0.3868]], "relaxed_in": "r²SCAN", "before_relaxation": {"source": "a calculated one from the Alexandria database", "space_group": "Immm", "cell": {"a": 4.342, "b": 6.402, "c": 12.386}, "sites": [["Rb", "2a", 0, 0, 0], ["K", "4j", 0.5, 0, 0.2752], ["Pu", "2c", 0.5, 0.5, 0], ["O", "2d", 0.5, 0, 0.5], ["O", "8l", 0, 0.2138, 0.3871]]}}, "notes_on_the_results": {"notes": ["Through its 6 O, Pu shares corners with 2 Pu (Pu–O–Pu 180°). That count leaves out Rb and K.", "The relaxed crystal is itself among the listed phases, one from Alexandria."]}, "run_times": {"relaxation_and_ground_state": ["The learned potential PET-OMat, first guess at the structure, which DFT may not use (9 atoms): 12 s on 4 vCPUs (AMD EPYC).", "r²SCAN single point, 12 runs: from 10 s (9 atoms, 48 k-points, light settings) to 97 s (9 atoms, 300 k-points, spin-polarised) on 4 vCPUs (Intel Xeon), summing to 7.8 min.", "r²SCAN single point, 6 runs (spin-polarised): from 17 s (18 atoms, 30 k-points, light settings) to 41 s (18 atoms, 150 k-points) on 16 vCPUs (Intel Xeon), summing to 2.5 min.", "r²SCAN relaxation (9 atoms, 72 k-points, spin-polarised, 6 steps): 91 s on 4 vCPUs (Intel Xeon).", "r²SCAN single point with band energies, 3 runs (18 atoms, spin-polarised): from 18 s (3×3×3 k-mesh, bands at 11 k-points) to 41 s (150 k-points, bands at 30 k-points) on 16 vCPUs, summing to 95 s.", "r²SCAN+SOC single point with band energies, 2 runs (18 atoms, 3×3×3 k-mesh): 97 s (bands at 11 k-points) and 10 min (with a search for the band edges over many further k-points) on 16 vCPUs (Intel Xeon).", "Together these used 4.9 vCPU-hours."]}}